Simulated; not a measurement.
{"material": "Mo₂B on Ga₂AsSb(001)", "family": "metallic compounds on III–V and II–VI semiconductors", "design": {"semiconductor": "Ga2AsSb", "face": "(001)", "contact": "Mo2B"}, "name": "Mo₂B on Ga₂AsSb(001)", "semiconductor": "Ga2AsSb", "semiconductor_face": "(001)", "contact": "Mo2B", "contact_structure": "relaxed from COD 1511240", "contact_space_group": "I4/mcm", "spin": "none, so any magnetic order is left out", "terminating_element": null, "segregated_element": null, "method": "Periodic cells of alternating semiconductor and contact, each with two interfaces and its own orientation of the contact, which takes the strain. The learned potential PET-MAD chose each cell's endings and arrangement. Our DFT code then relaxed all but the semiconductor's middle in r²SCAN (PAW, 480 eV). A barrier joins r²SCAN's Fermi level to the bulk's HSE06 band edges through the electrostatic potential in that middle, with spin–orbit coupling in the valence edge. It and the interface energy are means of the cell's two interfaces. The interface energy is against the bulk semiconductor and the strained contact, whose strain energy is the learned potential's, at the chemical potentials given, which are in the middle of any range that is left free, and against the pure element for any added atoms. That with no reservoir has each cell at the potentials that favour it least, of those that the two crystals allow with the difference between the two mixed elements held as given. A relaxation has settled once its forces are under 0.12 eV/Å and the next step promises under 0.03 eV, or once they are under 0.35 eV/Å and two steps have gained under 0.03 eV.", "check_against_measurements": {"summary": "This method failed its comparison with measurements on such contacts. Against 47 published barriers of cleanly laid contacts on III–V crystals, nearly all pure metals and two on an antimony-covered face, it was 0.30 eV off (root mean square), and 0.19 eV too low on average. The difference between two contacts on one crystal was 0.22 eV off, which is worse than the 0.17 eV of predicting none, though the difference between two semiconductors under one metal did beat that. These compounds, the ordered alloys and interface energies are unchecked. So these values are this method's, and aren't known to be a real contact's.", "properties": {}}, "notes": ["arsenic's chemical potential is against its layers as r²SCAN relaxed them, which lie much further apart than in grey arsenic", "every interface is clean and at 0 K; the search lets the outer 3 to 4 Å of each crystal mix, which for a reactive metal can take up most or all of the contact, as that may be only 11 Å thick", "the search is short and can miss the lowest arrangement, and the barriers have no image lowering or band bending", "the k-mesh is shifted to leave out the zone's centre, so states at a band's very edge aren't sampled; a negative barrier means that the Fermi level lies in the band, and its size is rough", "VASP supplied the band edges' small steps from the k-mesh to the true extrema, and the spin–orbit shift", "the two mixed elements' chemical potentials differ as the energies of formation of GaAs and GaSb do, or as nearly as the contact allows", "Ga₂AsSb is an ordered crystal, which stands for the alloy with equal parts", "a parent compound's calculated gap is 0.2 to 0.4 eV too narrow, so this crystal's is probably narrower than the real alloy's"], "caution": "Some of these results are doubtful; see the notes after them.", "electron_barrier_eV": 0.29, "hole_barrier_eV": 0.12, "hse06_band_gap_eV": 0.41, "interface_energy_J_per_m2": 1.73, "interface_energy_with_no_reservoir_J_per_m2": 1.92, "values_are": "means over the cells", "cells_without_a_result": 0, "barrier_standard_error_eV": 0.1, "barrier_standard_error_is": "from the 0.14 eV by which such a contact's cells usually scatter", "chemical_potentials_against_the_elements_eV": {"Ga": -0.2, "As": -0.63, "Sb": -0.2, "Mo": -0.25, "B": -0.49}, "cells": [{"contact_face": "(211)", "contact_strains_percent": [3.2, 1.9], "area_angstrom2": 69.7, "formula": "As19B21Ga36Mo45Sb16", "electron_barrier_eV": 0.3, "hole_barrier_eV": 0.11, "interface_energy_J_per_m2": 1.74, "rough_electron_barriers_at_the_semiconductors_upper_and_lower_faces_from_the_field_in_its_middle_eV": [0.21, 0.39], "k_mesh": [4, 4, 1], "largest_force_eV_per_angstrom": 0.074, "relaxation_settled": true, "thickest_mixed_layer_angstrom": 0.3, "contact_atoms": 66, "contact_atoms_over_3.6_angstrom_from_the_semiconductors": 38, "structure_from_the_learned_potential": {"lattice_angstrom": [[-8.351, 0.0, 0.0], [-4.176, -8.351, 0.0], [0.28, -0.202, 37.52]], "species": ["Mo", "Mo", "Mo", "Mo", "Mo", "Mo", "Mo", "Mo", "B", "B", "B", "B", "Mo", "Mo", "Mo", "Mo", "Mo", "Mo", "Mo", "Mo", "B", "Ga", "As", "As", "Ga", "As", "Ga", "As", "Ga", "Sb", "Sb", "Sb", "Sb", "Ga", "Ga", "Ga", "Ga", "As", "As", "As", "As", "Ga", "Ga", "Ga", "Ga", "Sb", "Sb", "Sb", "Sb", "Ga", "Ga", "Ga", "Ga", "As", "As", "As", "As", "Ga", "Ga", "Ga", "Ga", "Sb", "Sb", "Sb", "Sb", "Ga", "Ga", "Ga", "Ga", "As", "As", "As", "As", "Ga", "Ga", "Ga", "Ga", "Sb", "Sb", "Sb", "Sb", "Ga", "Ga", "Ga", "Ga", "As", "As", "As", "Ga", "Ga", "Ga", "Mo", "Mo", "Mo", "Ga", "Mo", "Mo", "B", "B", "B", "B", "Mo", "Mo", "Mo", "Mo", "Mo", "Mo", "Mo", "Mo", "B", "B", "B", "B", "Mo", "Mo", "Mo", "Mo", "Mo", "Mo", "Mo", "Mo", "B", "B", "B", "B", "Mo", "Mo", "Mo", "Mo", "Mo", "Mo", "Mo", "Mo", "B", "B", "B", "B"], "cartesian_positions_angstrom": [[-7.588, -4.024, -17.358], [-5.537, -8.195, -17.356], [-6.889, -1.038, -16.943], [-4.786, -5.208, -16.904], [-10.354, -5.346, -16.897], [-4.11, -1.171, -16.883], [-1.282, -2.405, -16.557], [-7.573, -6.568, -16.509], [-3.648, -7.219, -16.322], [-5.691, -3.026, -16.287], [-5.433, -6.917, -15.467], [-7.438, -2.739, -15.453], [-9.793, -7.518, -15.268], [-3.499, -3.358, -15.13], [-9.055, -4.452, -14.755], [-8.39, -0.53, -14.735], [-6.27, -4.66, -14.706], [-2.797, -0.484, -14.704], [-3.482, -6.021, -14.404], [-5.653, -1.775, -14.369], [-1.529, -2.282, -14.319], [-8.063, -6.516, -13.533], [-5.587, -6.987, -13.278], [-10.817, -8.136, -12.985], [-8.031, -2.615, -12.978], [-2.424, -4.296, -12.862], [-3.646, -1.926, -12.647], [-5.791, -3.505, -12.447], [-10.857, -6.338, -11.258], [-8.323, -6.276, -10.502], [-8.808, -2.054, -10.244], [-4.811, -6.258, -10.158], [-3.332, -2.07, -10.039], [-8.371, -4.21, -8.779], [-8.258, -8.246, -8.718], [-4.102, -4.259, -8.639], [-4.225, -8.296, -8.628], [-10.385, -4.242, -7.254], [-6.27, -4.109, -7.351], [-10.406, -8.376, -7.374], [-2.092, 0.036, -7.191], [-10.431, -6.323, -5.917], [-6.264, -6.189, -5.908], [-6.269, -2.069, -5.935], [-2.092, -2.109, -5.902], [-8.351, -6.264, -4.326], [-4.176, -6.264, -4.326], [-4.176, -2.088, -4.326], [-8.351, -2.088, -4.326], [-8.351, -4.176, -2.748], [-4.176, -4.176, -2.748], [-4.176, 0.0, -2.748], [0.0, 0.0, -2.748], [-10.439, -4.176, -1.374], [-6.264, -4.176, -1.374], [-10.439, -8.351, -1.374], [-2.088, 0.0, -1.374], [-10.439, -6.264, 0.0], [-6.264, -6.264, 0.0], [-6.264, -2.088, 0.0], [-2.088, -2.088, 0.0], [-8.351, -6.264, 1.579], [-4.176, -6.264, 1.579], [-4.176, -2.088, 1.579], [-8.351, -2.088, 1.579], [-8.351, -4.176, 3.158], [-4.176, -4.176, 3.158], [-4.176, 0.0, 3.158], [0.0, 0.0, 3.158], [-10.439, -4.176, 4.531], [-6.264, -4.176, 4.531], [-10.439, -8.351, 4.531], [-2.088, 0.0, 4.531], [-10.455, -6.214, 5.937], [-6.256, -6.241, 5.894], [-6.288, -2.103, 5.908], [-2.095, -2.139, 5.911], [-4.198, -2.34, 7.47], [-8.317, -5.961, 7.497], [-8.36, -2.32, 7.533], [-4.218, -6.175, 7.552], [-8.287, -8.304, 8.475], [-8.373, -0.097, 8.819], [-7.618, -4.186, 9.486], [-4.703, -4.318, 9.528], [-6.107, -0.355, 9.892], [-2.187, -0.151, 10.085], [-11.036, -5.968, 10.902], [-4.784, -2.014, 10.976], [-6.938, -6.697, 11.587], [-8.962, -2.757, 11.618], [-4.236, -8.335, 11.831], [-6.38, -4.06, 11.842], [-3.641, -3.983, 12.014], [-9.878, -8.07, 12.197], [-2.579, -1.129, 12.409], [-8.983, -5.277, 12.421], [-5.101, -5.752, 12.662], [-7.175, -1.738, 12.682], [-8.871, -1.409, 13.545], [-6.767, -5.528, 13.553], [-11.286, -6.165, 13.602], [-4.99, -1.979, 13.681], [-5.596, -7.527, 14.037], [-8.337, -7.315, 14.054], [-2.136, -3.182, 14.08], [-7.724, -3.379, 14.146], [-7.025, -0.394, 14.526], [-4.92, -4.526, 14.557], [-9.367, -5.184, 14.719], [-3.082, -0.988, 14.723], [-4.791, -0.709, 15.603], [-2.723, -4.919, 15.607], [-0.87, -1.349, 15.86], [-7.133, -5.532, 15.867], [-3.641, -2.704, 16.254], [-9.916, -6.89, 16.236], [-4.314, -6.722, 16.259], [-6.399, -2.555, 16.27], [-7.082, -8.092, 16.685], [-9.184, -3.925, 16.686], [-5.254, -4.528, 16.917], [-7.343, -0.35, 16.893], [-6.979, -4.245, 17.804], [-0.721, -0.068, 17.795], [-3.059, -4.855, 18.012], [-5.145, -0.676, 17.993], [-5.839, -6.23, 18.438], [-7.931, -2.057, 18.421], [-2.333, -1.898, 18.43], [-8.589, -6.068, 18.419], [-5.093, -3.257, 18.858], [-11.369, -7.436, 18.845], [-7.438, -8.048, 19.071], [-9.516, -3.887, 19.049], [-9.151, -7.767, 19.936], [-2.928, -3.588, 20.004]]}, "structure_relaxed_in_r2scan": {"lattice_angstrom": [[-8.351, 0.0, 0.0], [-4.176, -8.351, 0.0], [0.225, -0.216, 37.496]], "species": ["Mo", "Mo", "Mo", "Mo", "Mo", "Mo", "Mo", "Mo", "B", "B", "B", "B", "Mo", "Mo", "Mo", "Mo", "Mo", "Mo", "Mo", "Mo", "B", "Ga", "As", "As", "Ga", "As", "Ga", "As", "Ga", "Sb", "Sb", "Sb", "Sb", "Ga", "Ga", "Ga", "Ga", "As", "As", "As", "As", "Ga", "Ga", "Ga", "Ga", "Sb", "Sb", "Sb", "Sb", "Ga", "Ga", "Ga", "Ga", "As", "As", "As", "As", "Ga", "Ga", "Ga", "Ga", "Sb", "Sb", "Sb", "Sb", "Ga", "Ga", "Ga", "Ga", "As", "As", "As", "As", "Ga", "Ga", "Ga", "Ga", "Sb", "Sb", "Sb", "Sb", "Ga", "Ga", "Ga", "Ga", "As", "As", "As", "Ga", "Ga", "Ga", "Mo", "Mo", "Mo", "Ga", "Mo", "Mo", "B", "B", "B", "B", "Mo", "Mo", "Mo", "Mo", "Mo", "Mo", "Mo", "Mo", "B", "B", "B", "B", "Mo", "Mo", "Mo", "Mo", "Mo", "Mo", "Mo", "Mo", "B", "B", "B", "B", "Mo", "Mo", "Mo", "Mo", "Mo", "Mo", "Mo", "Mo", "B", "B", "B", "B"], "cartesian_positions_angstrom": [[-7.516, -3.996, -17.36], [-5.475, -8.179, -17.366], [-6.811, -1.046, -16.955], [-4.682, -5.231, -16.922], [-10.289, -5.356, -16.871], [-4.052, -1.174, -16.898], [-1.202, -2.401, -16.576], [-7.508, -6.596, -16.505], [-3.574, -7.235, -16.351], [-5.612, -3.036, -16.299], [-5.355, -6.924, -15.486], [-7.334, -2.752, -15.48], [-9.729, -7.544, -15.241], [-3.412, -3.339, -15.145], [-8.985, -4.432, -14.78], [-8.328, -0.538, -14.768], [-6.176, -4.672, -14.745], [-2.79, -0.535, -14.73], [-3.422, -6.037, -14.421], [-5.629, -1.795, -14.374], [-1.437, -2.301, -14.335], [-7.986, -6.502, -13.535], [-5.518, -7.015, -13.301], [-10.817, -8.184, -12.945], [-8.16, -2.395, -12.758], [-2.366, -4.345, -12.871], [-3.668, -2.061, -12.656], [-5.985, -3.504, -12.445], [-10.81, -6.367, -11.208], [-8.253, -6.27, -10.521], [-8.922, -2.025, -10.165], [-4.812, -6.242, -10.19], [-3.432, -2.078, -10.057], [-8.391, -4.221, -8.775], [-8.286, -8.23, -8.72], [-4.127, -4.257, -8.631], [-4.263, -8.242, -8.605], [-10.405, -4.253, -7.253], [-6.29, -4.106, -7.342], [-10.429, -8.371, -7.367], [-2.123, 0.031, -7.184], [-10.433, -6.329, -5.91], [-6.266, -6.183, -5.907], [-6.273, -2.066, -5.928], [-2.093, -2.119, -5.901], [-8.351, -6.264, -4.326], [-4.176, -6.264, -4.326], [-4.176, -2.088, -4.326], [-8.351, -2.088, -4.326], [-8.351, -4.176, -2.748], [-4.176, -4.176, -2.748], [-4.176, 0.0, -2.748], [0.0, 0.0, -2.748], [-10.439, -4.176, -1.374], [-6.264, -4.176, -1.374], [-10.439, -8.351, -1.374], [-2.088, 0.0, -1.374], [-10.439, -6.264, 0.0], [-6.264, -6.264, 0.0], [-6.264, -2.088, 0.0], [-2.088, -2.088, 0.0], [-8.351, -6.264, 1.579], [-4.176, -6.264, 1.579], [-4.176, -2.088, 1.579], [-8.351, -2.088, 1.579], [-8.351, -4.176, 3.158], [-4.176, -4.176, 3.158], [-4.176, 0.0, 3.158], [0.0, 0.0, 3.158], [-10.439, -4.176, 4.531], [-6.264, -4.176, 4.531], [-10.439, -8.351, 4.531], [-2.088, 0.0, 4.531], [-10.448, -6.205, 5.949], [-6.239, -6.244, 5.891], [-6.299, -2.099, 5.916], [-2.079, -2.146, 5.921], [-4.203, -2.328, 7.473], [-8.289, -5.948, 7.499], [-8.362, -2.305, 7.562], [-4.208, -6.13, 7.571], [-8.295, -8.284, 8.48], [-8.409, -0.051, 8.817], [-7.562, -4.202, 9.493], [-4.716, -4.248, 9.502], [-6.136, -0.429, 9.846], [-2.202, -0.156, 10.116], [-11.053, -6.007, 10.932], [-4.78, -2.021, 10.976], [-6.884, -6.659, 11.572], [-8.993, -2.782, 11.602], [-4.158, -8.304, 11.814], [-6.356, -4.036, 11.879], [-3.61, -3.986, 12.021], [-9.822, -8.083, 12.163], [-2.612, -1.153, 12.422], [-9.025, -5.307, 12.419], [-5.075, -5.787, 12.622], [-7.187, -1.763, 12.629], [-8.88, -1.394, 13.497], [-6.807, -5.523, 13.556], [-11.275, -6.179, 13.63], [-4.989, -2.017, 13.675], [-5.624, -7.544, 14.022], [-8.334, -7.346, 14.067], [-2.125, -3.188, 14.065], [-7.776, -3.384, 14.129], [-7.011, -0.427, 14.494], [-4.924, -4.551, 14.527], [-9.379, -5.208, 14.707], [-3.082, -1.016, 14.725], [-4.81, -0.719, 15.607], [-2.737, -4.932, 15.614], [-0.876, -1.323, 15.828], [-7.133, -5.523, 15.854], [-3.663, -2.729, 16.242], [-9.902, -6.897, 16.242], [-4.318, -6.746, 16.259], [-6.393, -2.578, 16.273], [-7.079, -8.122, 16.661], [-9.181, -3.96, 16.676], [-5.242, -4.554, 16.877], [-7.323, -0.363, 16.852], [-6.991, -4.267, 17.793], [-0.736, -0.087, 17.783], [-3.041, -4.86, 17.994], [-5.132, -0.677, 17.992], [-5.826, -6.226, 18.406], [-7.921, -2.062, 18.374], [-2.324, -1.932, 18.403], [-8.584, -6.103, 18.414], [-5.092, -3.301, 18.832], [-11.372, -7.467, 18.819], [-7.418, -8.071, 19.037], [-9.494, -3.914, 19.023], [-9.177, -7.769, 19.947], [-2.908, -3.604, 19.993]]}}, {"contact_face": "(100)", "contact_strains_percent": [4.2, -4.7], "area_angstrom2": 104.6, "formula": "As28B32Ga52Mo79Sb24", "electron_barrier_eV": 0.28, "hole_barrier_eV": 0.14, "interface_energy_J_per_m2": 1.72, "k_mesh": [4, 2, 1], "largest_force_eV_per_angstrom": 0.082, "relaxation_settled": true, "thickest_mixed_layer_angstrom": 0.1, "contact_atoms": 111, "contact_atoms_over_3.6_angstrom_from_the_semiconductors": 77, "structure_from_the_learned_potential": {"lattice_angstrom": [[-4.176, 8.351, 0.0], [-8.351, -8.351, 0.0], [-1.035, -2.745, 38.468]], "species": ["Mo", "Mo", "Mo", "Mo", "Mo", "Mo", "Mo", "Mo", "B", "B", "B", "B", "B", "B", "B", "B", "Mo", "Mo", "Mo", "Mo", "Mo", "Mo", "Mo", "Mo", "Mo", "Mo", "Mo", "Mo", "Mo", "Mo", "Mo", "Mo", "As", "As", "As", "As", "As", "Ga", "Ga", "Ga", "Ga", "Ga", "Ga", "Sb", "Sb", "Sb", "Sb", "Sb", "Sb", "Ga", "Ga", "Ga", "Ga", "Ga", "Ga", "As", "As", "As", "As", "As", "As", "Ga", "Ga", "Ga", "Ga", "Ga", "Ga", "Sb", "Sb", "Sb", "Sb", "Sb", "Sb", "Ga", "Ga", "Ga", "Ga", "Ga", "Ga", "As", "As", "As", "As", "As", "As", "Ga", "Ga", "Ga", "Ga", "Ga", "Ga", "Sb", "Sb", "Sb", "Sb", "Sb", "Sb", "Ga", "Ga", "Ga", "Ga", "Ga", "Ga", "As", "As", "As", "As", "As", "As", "Ga", "Ga", "Ga", "Ga", "Ga", "Ga", "Sb", "Sb", "Sb", "Sb", "Sb", "Sb", "Ga", "Ga", "Ga", "Ga", "Ga", "As", "Ga", "Ga", "As", "As", "As", "Ga", "Ga", "As", "Mo", "Mo", "Mo", "Mo", "Ga", "Mo", "Mo", "Mo", "Mo", "Mo", "Mo", "Mo", "Mo", "Mo", "Mo", "Mo", "B", "B", "B", "B", "B", "B", "B", "B", "Mo", "Mo", "Mo", "Mo", "Mo", "Mo", "Mo", "Mo", "Mo", "Mo", "Mo", "Mo", "Mo", "Mo", "Mo", "Mo", "B", "B", "B", "B", "B", "B", "B", "B", "Mo", "Mo", "Mo", "Mo", "Mo", "Mo", "Mo", "Mo", "Mo", "Mo", "Mo", "Mo", "Mo", "Mo", "Mo", "Mo", "B", "B", "B", "B", "B", "B", "B", "B", "Mo", "Mo", "Mo", "Mo", "Mo", "Mo", "Mo", "Mo"], "cartesian_positions_angstrom": [[-8.211, 1.419, -17.232], [-0.94, -0.67, -17.164], [-2.989, 3.518, -17.166], [-6.124, -2.761, -17.142], [-8.94, -1.347, -17.107], [-3.678, 0.737, -17.077], [-5.795, 4.899, -17.064], [-6.855, -5.516, -17.035], [-6.859, 2.994, -16.238], [-6.032, 1.223, -16.241], [-9.946, -3.249, -16.226], [-11.251, -0.798, -16.236], [-7.907, -7.438, -16.222], [-4.722, -1.158, -16.204], [-9.153, -4.979, -16.171], [-3.928, -2.941, -16.17], [-7.045, -0.696, -15.391], [-3.906, 5.666, -15.35], [-9.895, 0.809, -15.317], [-1.846, 1.497, -15.27], [-4.949, -4.845, -15.256], [-4.686, 2.804, -15.282], [-2.562, -1.389, -15.187], [-7.812, -3.383, -15.168], [-9.854, -1.664, -14.509], [-4.533, 0.396, -14.469], [-7.764, -5.918, -14.429], [-6.695, 4.488, -14.39], [-7.25, 1.74, -14.407], [-4.17, 8.065, -14.375], [-5.146, -2.316, -14.316], [-2.015, 3.988, -14.28], [-4.351, 4.274, -13.239], [-6.336, -4.237, -13.091], [-2.32, 0.145, -13.075], [-6.473, -0.299, -12.93], [-10.541, 0.281, -12.887], [-6.444, 6.053, -12.243], [-6.01, 2.374, -12.163], [-1.828, 2.522, -12.102], [-10.504, -2.524, -12.05], [-6.345, -2.25, -11.457], [-6.159, -6.138, -11.396], [-4.281, 6.235, -10.436], [-4.006, 2.148, -10.396], [-8.042, 2.141, -10.224], [-4.081, -2.123, -10.207], [-8.573, -2.149, -10.168], [-8.407, -6.223, -10.129], [-4.204, 4.198, -8.757], [-4.161, 0.062, -8.75], [-4.192, 8.266, -8.732], [-8.35, 0.02, -8.685], [-8.311, 4.165, -8.595], [-8.385, -4.163, -8.538], [-10.504, -4.165, -7.265], [-10.453, 0.005, -7.317], [-6.251, -4.171, -7.252], [-6.244, 0.003, -7.32], [-6.224, 4.183, -7.264], [-2.091, -0.002, -7.315], [-2.093, 2.086, -5.917], [-10.446, -2.075, -5.913], [-10.444, 2.083, -5.909], [-6.254, -2.071, -5.91], [-6.257, 2.085, -5.916], [-6.263, 6.275, -5.912], [-8.351, -6.264, -4.326], [-8.351, -2.088, -4.326], [-8.351, 2.088, -4.326], [-4.176, -2.088, -4.326], [-4.176, 2.088, -4.326], [-4.176, 6.264, -4.326], [-8.351, -4.176, -2.748], [-8.351, 0.0, -2.748], [-8.351, 4.176, -2.748], [-4.176, 0.0, -2.748], [-4.176, 4.176, -2.748], [0.0, 0.0, -2.748], [-10.439, -4.176, -1.374], [-10.439, 0.0, -1.374], [-6.264, -4.176, -1.374], [-6.264, 0.0, -1.374], [-6.264, 4.176, -1.374], [-2.088, 0.0, -1.374], [-2.088, 2.088, 0.0], [-10.439, -2.088, 0.0], [-10.439, 2.088, 0.0], [-6.264, -2.088, 0.0], [-6.264, 2.088, 0.0], [-6.264, 6.264, 0.0], [-8.351, -6.264, 1.579], [-8.351, -2.088, 1.579], [-8.351, 2.088, 1.579], [-4.176, -2.088, 1.579], [-4.176, 2.088, 1.579], [-4.176, 6.264, 1.579], [-8.351, -4.176, 3.158], [-8.351, 0.0, 3.158], [-8.351, 4.176, 3.158], [-4.176, 0.0, 3.158], [-4.176, 4.176, 3.158], [0.0, 0.0, 3.158], [-10.439, -4.176, 4.531], [-10.439, 0.0, 4.531], [-6.264, -4.176, 4.531], [-6.264, 0.0, 4.531], [-6.264, 4.176, 4.531], [-2.088, 0.0, 4.531], [-2.123, 2.096, 5.962], [-10.414, -2.09, 5.859], [-10.478, 2.107, 5.864], [-6.228, -2.104, 5.925], [-6.227, 2.066, 5.949], [-6.298, 6.27, 5.914], [-4.165, 6.288, 7.385], [-8.392, 2.072, 7.408], [-8.336, -2.097, 7.442], [-8.343, -6.091, 7.494], [-4.194, -2.12, 7.6], [-4.159, 1.958, 7.696], [-8.332, -8.267, 8.846], [-4.061, 4.24, 9.019], [-8.367, 0.024, 9.013], [-8.249, 4.035, 9.152], [-8.167, -4.039, 9.215], [-10.515, -0.408, 10.116], [-4.725, -1.629, 10.21], [-3.91, 0.998, 10.302], [-10.394, -4.022, 10.551], [-5.795, 5.124, 10.584], [-7.044, 1.831, 10.63], [-6.095, -4.179, 10.704], [-7.21, -1.449, 10.759], [-1.49, 0.441, 10.774], [-7.791, 4.209, 11.937], [-2.875, -1.34, 12.001], [-8.29, -3.434, 12.059], [-5.111, 2.874, 12.049], [-10.093, 0.932, 12.102], [-10.745, -1.909, 12.166], [-5.575, 0.133, 12.162], [-8.776, -6.094, 12.223], [-5.579, -2.392, 12.862], [-4.466, 8.03, 12.967], [-2.449, 3.879, 13.021], [-3.188, 1.165, 13.026], [-7.674, 1.776, 13.057], [-5.261, 5.297, 13.077], [-8.444, -0.975, 13.112], [-6.409, -5.124, 13.124], [-3.404, -2.579, 13.844], [-4.183, -0.812, 13.863], [-6.332, 3.414, 13.897], [-5.49, 1.669, 13.937], [-7.397, -7.042, 13.955], [-9.459, -2.883, 13.969], [-10.728, -0.426, 13.974], [-8.649, -4.573, 13.99], [-8.647, 3.904, 14.767], [-1.318, 1.84, 14.79], [-6.543, -0.252, 14.793], [-3.393, 6.005, 14.817], [-2.016, -0.945, 14.853], [-7.24, -3.007, 14.891], [-4.138, 3.233, 14.923], [-9.384, 1.141, 14.953], [-7.168, -5.481, 15.741], [-3.998, 0.753, 15.68], [-9.237, -1.326, 15.735], [-6.128, 4.95, 15.7], [-9.972, -4.1, 15.85], [-6.818, 2.177, 15.824], [-12.065, 0.084, 15.834], [-4.73, -2.013, 15.766], [-5.774, -3.914, 16.69], [-2.652, 2.331, 16.694], [-7.867, 0.267, 16.697], [-4.748, 6.522, 16.698], [-7.053, -1.476, 16.704], [-3.947, 4.794, 16.715], [-9.151, 2.704, 16.704], [-1.841, 0.598, 16.694], [-8.095, -3.385, 17.593], [-4.976, 2.874, 17.6], [-10.197, 0.793, 17.607], [-2.894, -1.298, 17.587], [-10.921, -1.984, 17.699], [-7.786, 4.272, 17.689], [-8.832, -6.167, 17.698], [-5.688, 0.102, 17.679], [-5.578, -2.363, 18.487], [-2.462, 3.896, 18.498], [-7.675, 1.809, 18.512], [-0.374, -0.277, 18.511], [-8.396, -0.964, 18.586], [-5.284, 5.3, 18.589], [-6.305, -5.143, 18.599], [-3.174, 1.118, 18.588], [-4.219, -0.78, 19.485], [-9.433, -2.883, 19.466], [-6.313, 3.385, 19.492], [-7.358, -7.045, 19.502], [-5.497, 1.647, 19.496], [-10.732, -0.422, 19.505], [-3.408, -2.522, 19.489], [-8.626, -4.62, 19.488], [-6.533, -0.266, 20.36], [-3.428, 6.021, 20.352], [-8.626, 3.917, 20.391], [-1.307, 1.828, 20.385], [-9.369, 1.148, 20.486], [-2.056, -0.942, 20.491], [-7.252, -3.048, 20.45], [-4.147, 3.241, 20.458]]}, "structure_relaxed_in_r2scan": {"lattice_angstrom": [[-4.176, 8.351, 0.0], [-8.351, -8.351, 0.0], [-1.048, -2.716, 38.473]], "species": ["Mo", "Mo", "Mo", "Mo", "Mo", "Mo", "Mo", "Mo", "B", "B", "B", "B", "B", "B", "B", "B", "Mo", "Mo", "Mo", "Mo", "Mo", "Mo", "Mo", "Mo", "Mo", "Mo", "Mo", "Mo", "Mo", "Mo", "Mo", "Mo", "As", "As", "As", "As", "As", "Ga", "Ga", "Ga", "Ga", "Ga", "Ga", "Sb", "Sb", "Sb", "Sb", "Sb", "Sb", "Ga", "Ga", "Ga", "Ga", "Ga", "Ga", "As", "As", "As", "As", "As", "As", "Ga", "Ga", "Ga", "Ga", "Ga", "Ga", "Sb", "Sb", "Sb", "Sb", "Sb", "Sb", "Ga", "Ga", "Ga", "Ga", "Ga", "Ga", "As", "As", "As", "As", "As", "As", "Ga", "Ga", "Ga", "Ga", "Ga", "Ga", "Sb", "Sb", "Sb", "Sb", "Sb", "Sb", "Ga", "Ga", "Ga", "Ga", "Ga", "Ga", "As", "As", "As", "As", "As", "As", "Ga", "Ga", "Ga", "Ga", "Ga", "Ga", "Sb", "Sb", "Sb", "Sb", "Sb", "Sb", "Ga", "Ga", "Ga", "Ga", "Ga", "As", "Ga", "Ga", "As", "As", "As", "Ga", "Ga", "As", "Mo", "Mo", "Mo", "Mo", "Ga", "Mo", "Mo", "Mo", "Mo", "Mo", "Mo", "Mo", "Mo", "Mo", "Mo", "Mo", "B", "B", "B", "B", "B", "B", "B", "B", "Mo", "Mo", "Mo", "Mo", "Mo", "Mo", "Mo", "Mo", "Mo", "Mo", "Mo", "Mo", "Mo", "Mo", "Mo", "Mo", "B", "B", "B", "B", "B", "B", "B", "B", "Mo", "Mo", "Mo", "Mo", "Mo", "Mo", "Mo", "Mo", "Mo", "Mo", "Mo", "Mo", "Mo", "Mo", "Mo", "Mo", "B", "B", "B", "B", "B", "B", "B", "B", "Mo", "Mo", "Mo", "Mo", "Mo", "Mo", "Mo", "Mo"], "cartesian_positions_angstrom": [[-8.198, 1.421, -17.231], [-0.95, -0.674, -17.175], [-3.002, 3.512, -17.156], [-6.13, -2.76, -17.136], [-8.942, -1.35, -17.093], [-3.673, 0.735, -17.081], [-5.795, 4.902, -17.045], [-6.852, -5.531, -17.022], [-6.838, 2.986, -16.215], [-6.031, 1.208, -16.235], [-9.978, -3.234, -16.228], [-11.285, -0.808, -16.256], [-7.923, -7.441, -16.224], [-4.741, -1.125, -16.204], [-9.174, -4.99, -16.181], [-3.957, -2.948, -16.169], [-7.11, -0.674, -15.355], [-3.911, 5.675, -15.325], [-9.879, 0.759, -15.324], [-1.847, 1.497, -15.274], [-4.949, -4.86, -15.26], [-4.672, 2.793, -15.274], [-2.595, -1.407, -15.199], [-7.81, -3.415, -15.191], [-9.892, -1.677, -14.48], [-4.486, 0.399, -14.456], [-7.764, -5.926, -14.433], [-6.738, 4.501, -14.38], [-7.287, 1.723, -14.41], [-4.203, 8.047, -14.39], [-5.198, -2.3, -14.334], [-2.013, 3.965, -14.29], [-4.369, 4.251, -13.228], [-6.333, -4.259, -13.082], [-2.308, 0.124, -13.053], [-6.391, -0.32, -12.906], [-10.62, 0.344, -12.889], [-6.45, 6.036, -12.204], [-6.074, 2.36, -12.134], [-1.86, 2.493, -12.077], [-10.434, -2.472, -11.99], [-6.325, -2.301, -11.44], [-6.149, -6.114, -11.357], [-4.268, 6.247, -10.454], [-4.038, 2.138, -10.397], [-8.036, 2.143, -10.184], [-4.075, -2.118, -10.194], [-8.534, -2.138, -10.133], [-8.411, -6.22, -10.13], [-4.208, 4.208, -8.762], [-4.159, 0.066, -8.728], [-4.191, 8.27, -8.726], [-8.335, 0.023, -8.644], [-8.301, 4.18, -8.569], [-8.394, -4.176, -8.519], [-10.516, -4.166, -7.261], [-10.457, -0.001, -7.31], [-6.253, -4.175, -7.247], [-6.233, 0.007, -7.299], [-6.217, 4.188, -7.251], [-2.088, 0.001, -7.31], [-2.094, 2.085, -5.913], [-10.446, -2.078, -5.906], [-10.443, 2.074, -5.904], [-6.254, -2.075, -5.903], [-6.255, 2.089, -5.905], [-6.262, 6.281, -5.905], [-8.351, -6.264, -4.326], [-8.351, -2.088, -4.326], [-8.351, 2.088, -4.326], [-4.176, -2.088, -4.326], [-4.176, 2.088, -4.326], [-4.176, 6.264, -4.326], [-8.351, -4.176, -2.748], [-8.351, 0.0, -2.748], [-8.351, 4.176, -2.748], [-4.176, 0.0, -2.748], [-4.176, 4.176, -2.748], [0.0, 0.0, -2.748], [-10.439, -4.176, -1.374], [-10.439, 0.0, -1.374], [-6.264, -4.176, -1.374], [-6.264, 0.0, -1.374], [-6.264, 4.176, -1.374], [-2.088, 0.0, -1.374], [-2.088, 2.088, 0.0], [-10.439, -2.088, 0.0], [-10.439, 2.088, 0.0], [-6.264, -2.088, 0.0], [-6.264, 2.088, 0.0], [-6.264, 6.264, 0.0], [-8.351, -6.264, 1.579], [-8.351, -2.088, 1.579], [-8.351, 2.088, 1.579], [-4.176, -2.088, 1.579], [-4.176, 2.088, 1.579], [-4.176, 6.264, 1.579], [-8.351, -4.176, 3.158], [-8.351, 0.0, 3.158], [-8.351, 4.176, 3.158], [-4.176, 0.0, 3.158], [-4.176, 4.176, 3.158], [0.0, 0.0, 3.158], [-10.439, -4.176, 4.531], [-10.439, 0.0, 4.531], [-6.264, -4.176, 4.531], [-6.264, 0.0, 4.531], [-6.264, 4.176, 4.531], [-2.088, 0.0, 4.531], [-2.133, 2.099, 5.969], [-10.451, -2.099, 5.823], [-10.436, 2.108, 5.866], [-6.213, -2.111, 5.917], [-6.219, 2.068, 5.952], [-6.31, 6.262, 5.918], [-4.161, 6.214, 7.388], [-8.363, 2.025, 7.443], [-8.368, -2.192, 7.355], [-8.325, -6.117, 7.463], [-4.192, -2.09, 7.616], [-4.156, 1.885, 7.716], [-8.333, -8.31, 8.782], [-4.001, 4.179, 9.059], [-8.367, -0.128, 8.926], [-8.275, 4.035, 9.137], [-8.089, -4.085, 9.178], [-10.527, -0.402, 10.06], [-4.697, -1.564, 10.234], [-3.842, 1.048, 10.342], [-10.281, -4.142, 10.587], [-5.829, 5.108, 10.568], [-6.992, 1.852, 10.646], [-6.078, -4.066, 10.7], [-7.186, -1.35, 10.733], [-1.418, 0.431, 10.734], [-7.811, 4.211, 11.949], [-2.833, -1.296, 12.028], [-8.252, -3.349, 12.124], [-5.083, 2.921, 12.092], [-10.097, 0.98, 12.004], [-10.709, -1.906, 12.158], [-5.566, 0.172, 12.203], [-8.838, -6.068, 12.221], [-5.592, -2.341, 12.869], [-4.492, 8.061, 13.016], [-2.452, 3.923, 13.057], [-3.179, 1.176, 13.062], [-7.673, 1.824, 13.053], [-5.251, 5.339, 13.083], [-8.443, -0.921, 13.114], [-6.41, -5.105, 13.118], [-3.424, -2.565, 13.85], [-4.17, -0.789, 13.882], [-6.328, 3.463, 13.93], [-5.494, 1.703, 13.959], [-7.377, -7.003, 13.94], [-9.438, -2.833, 14.012], [-10.71, -0.41, 13.941], [-8.645, -4.546, 14.01], [-8.661, 3.924, 14.773], [-1.324, 1.863, 14.809], [-6.546, -0.218, 14.806], [-3.39, 6.03, 14.823], [-2.024, -0.92, 14.884], [-7.232, -2.972, 14.914], [-4.143, 3.265, 14.944], [-9.412, 1.166, 14.967], [-7.187, -5.45, 15.748], [-4.02, 0.778, 15.706], [-9.243, -1.291, 15.753], [-6.14, 4.993, 15.712], [-9.978, -4.076, 15.86], [-6.833, 2.203, 15.815], [-12.057, 0.11, 15.831], [-4.722, -1.982, 15.776], [-5.778, -3.878, 16.703], [-2.661, 2.368, 16.713], [-7.865, 0.306, 16.715], [-4.746, 6.566, 16.713], [-7.064, -1.46, 16.715], [-3.965, 4.818, 16.721], [-9.173, 2.73, 16.709], [-1.854, 0.619, 16.705], [-8.095, -3.358, 17.624], [-4.984, 2.903, 17.62], [-10.2, 0.822, 17.617], [-2.893, -1.266, 17.612], [-10.928, -1.969, 17.716], [-7.804, 4.295, 17.703], [-8.844, -6.15, 17.719], [-5.7, 0.118, 17.694], [-5.585, -2.33, 18.501], [-2.461, 3.925, 18.51], [-7.685, 1.842, 18.509], [-0.378, -0.244, 18.514], [-8.408, -0.947, 18.594], [-5.289, 5.327, 18.592], [-6.323, -5.115, 18.603], [-3.191, 1.146, 18.603], [-4.226, -0.748, 19.503], [-9.438, -2.85, 19.489], [-6.321, 3.417, 19.506], [-7.36, -7.018, 19.516], [-5.518, 1.666, 19.504], [-10.749, -0.405, 19.508], [-3.423, -2.506, 19.494], [-8.645, -4.602, 19.503], [-6.548, -0.23, 20.385], [-3.441, 6.044, 20.365], [-8.636, 3.936, 20.407], [-1.309, 1.842, 20.4], [-9.377, 1.178, 20.49], [-2.054, -0.92, 20.496], [-7.254, -3.035, 20.471], [-4.154, 3.256, 20.475]]}}], "notes_on_the_results": {"notes": ["the search could add or remove atoms at the chemical potentials given, as if from a reservoir, and the interface energy includes what that gained; had the two crystals been their only source, with pure elements left over or the alloy's proportions shifted, the same cells would give 1.92 J/m², or less if those elements reacted in turn", "along (001) this ordered alloy is a stack of pure planes, and the search tried only three of each face's four endings, so which parent compound's layer meets the contact, and a surplus of up to a plane, may come from that limit or from only a slight preference"]}, "run_times": ["structure search with the learned potential PET-MAD, 5 runs (134 to 215 atoms): 655 to 1,333 s each on 16 vCPUs (AMD EPYC).", "r²SCAN relaxation in our DFT code (137 atoms): 231 s on 16 vCPUs (AMD EPYC).", "r²SCAN single point in our DFT code (137 atoms): 708 s on 16 vCPUs (AMD EPYC).", "r²SCAN relaxation in our DFT code (215 atoms): 213 s on 60 vCPUs (AMD EPYC).", "r²SCAN single point in our DFT code (215 atoms): 277 s on 60 vCPUs (Intel Xeon)."]}